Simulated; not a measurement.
{"formula": "W6Mn6C", "space_group": "Fd-3m", "property": "electric field gradients and quadrupole couplings", "method": {"name": "r²SCAN", "program": "dft", "known_error": "In our tests on 74 crystals, none a known magnet or with a U, 83 quadrupole couplings lay typically 10% from the measured ones, but small ones can be far off, and in four salts with nearly degenerate d orbitals Fe's Mössbauer splittings were mostly 1.6 to 3 times too large."}, "notes": ["The gradients are for atoms at rest. Vzz is the tensor's principal value of largest size. A coupling is the size of eQVzz/h, for the isotope's tabulated quadrupole moment Q (Stone, IAEA, INDC(NDS)-0833, 2021). A site's number counts its element's sites in the structure's order.", "Spin–orbit coupling is left out, which can move the gradients at and beside W. In our tests it moved some heavy elements' by next to nothing, and Bi's in Bi₂Se₃ by over half.", "We haven't compared a gradient at W with measurement, so the known error doesn't cover it.", "The remaining notes are on the crystal's structure and ground state.", "r²SCAN can give a metal moments that are too large, or that the real one lacks, and can choose the wrong order."], "caution": "Some of these results are doubtful; see the notes after them.", "values": {"sites": {"W": {"Vzz_1e21_V_per_m2": 11.2, "asymmetry": 0.05}, "Mn1": {"Vzz_1e21_V_per_m2": -2.03, "asymmetry": 0.89, "Vzz_axis": "at 16° to its shortest bond (to Mn)", "isotope": "55Mn", "quadrupole_coupling_size_MHz": 16.2, "highest_NQR_line_MHz": 4.37}, "Mn2": {"Vzz_1e21_V_per_m2": -1.27, "asymmetry": 0.02, "Vzz_axis": "along ⟨111⟩", "isotope": "55Mn", "quadrupole_coupling_size_MHz": 10.1, "highest_NQR_line_MHz": 3.04}, "C": {"Vzz_1e21_V_per_m2": 0.33, "asymmetry": 0.0}}}, "structure": {"origin_choice": 2, "cell": {"a": 11.048}, "sites": [["W", "48f", 0.4291, 0.125, 0.125], ["Mn", "16c", 0, 0, 0], ["Mn", "32e", 0.2059, 0.2059, 0.2059], ["C", "8b", 0.375, 0.375, 0.375]], "relaxed_in": "r²SCAN", "starting_structure": "a guess, made by putting other elements into another crystal's structure, and relaxing or resizing it with learned potentials"}, "ground_state": {"method": "r²SCAN", "program": "dft", "energy_above_hull_meV_per_atom": 88, "magnetic_order": "antiferromagnetic"}, "notes_on_the_results": {"notes": ["By Löwdin's projections, Mn1's d orbitals hold 5.95 electrons, and dxy + dx²−y² − (dxz + dyz)/2 − dz² is −0.15, with z along the axis of Vzz; Mn2's d orbitals hold 5.76 electrons, and dxy + dx²−y² − (dxz + dyz)/2 − dz² is −0.06, with z along the axis of Vzz. These counts move charge from anions to cations, so they compare only between sites with like neighbours, and to about 0.03 electron. A positive imbalance makes Vzz more positive, but uneven p orbitals, which aren't counted, often outweigh it.", "At W and C, a coarser mesh of k-points may change the gradient by up to a quarter, or by 0.04 × 10²¹ V/m² where it is small.", "The gradients are those of the magnetic state, whose order, uneven filling of the orbitals or slight distortion can give a site a gradient or an asymmetry that the structure's symmetry forbids. Where it makes a site's atoms differ, the largest is given. Vzz runs from +10.5 to +11.2 at W. An NQR line leaves out the hyperfine field of that order, which would split it.", "Where the asymmetry is near 1, Vzz's sign and axis say little.", "The remaining notes are on the crystal's structure and ground state.", "In its magnetic order, a distortion strains the crystal by up to 0.3% and shifts atoms by up to 0.02 Å, which is averaged out in the structure that is given."]}, "run_times": {"this_property": ["r²SCAN single point with electric field gradients, 2 runs (26 atoms, spin-polarised): 66 s (200 k-points) and 88 s (7×7×7 k-mesh) on 16 vCPUs (AMD EPYC).", "r²SCAN single point (26 atoms, 7×7×7 k-mesh, spin-polarised): 3.8 min on 16 vCPUs (Intel Xeon).", "Together these used 1.7 vCPU-hours."]}}